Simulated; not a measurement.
{"formula": "CoFeF5", "space_group": "Immm", "property": "magnetic ground state among collinear orders", "method": {"name": "r²SCAN+U (U = 2.3 eV on Co and 2.5 eV on Fe)", "program": "dft", "known_error": "On oxides and halides with a U in our tests, it told rightly whether a magnet has a net moment or is an antiferromagnet in 158 of 184, missed measured ordered moments by 0.3 μB on average, and gave an order to 10 of 11 that really have none. Its competing phases and elements may have used any of our builds. Put on one zero, their energies agreed within 0.13 meV per atom in nine of ten, but about one magnetic run in fifty ended in another state."}, "notes": ["The moments are spins alone, and a site's is that within a sphere whose radius is about 0.4 of its atom's shortest bond.", "A label such as F2 counts that element's sites, in the structure's order.", "In our tests on five chlorides and bromides, the gap in r²SCAN with a U was up to 1.5 eV too narrow. We have tested no fluoride, whose gap may be several eV too narrow."], "caution": "Some of these results are doubtful; see the notes after them.", "structure": {"cell": {"a": 3.742, "b": 6.35, "c": 7.683}, "sites": [["Co", "2a", 0, 0, 0], ["Fe", "2c", 0.5, 0.5, 0], ["F", "2d", 0.5, 0, 0.5], ["F", "4h", 0, 0.3074, 0.5], ["F", "4i", 0, 0, 0.2495]], "relaxed_in": "r²SCAN+U (U = 2.3 eV on Co and 2.5 eV on Fe)", "starting_structure": "a calculated one from the Alexandria database"}, "values": {"magnetic_order": "antiferromagnetic", "kind_of_order_is_decided_in_this_method": true, "net_moment_μB_per_formula_unit": 0.0, "site_moments_μB": {"Co": [2.57, -2.57], "Fe": [4.02, -4.02], "F2": [0.08, -0.08], "F3": [0.05, -0.05]}, "list_of_orders": [{"order": "the ground state's order (spins opposed in half of the Co–Fe pairs at 3.69 Å, all of the Fe–Fe pairs at 3.75 Å, all of the Co–Fe pairs at 3.85 Å and all of the Co–Co pairs at 6.35 Å)", "energy_meV_per_magnetic_atom": -74}, {"order": "spins opposed in half of the Co–Fe pairs at 3.69 Å, all of the Fe–Fe pairs at 3.75 Å, all of the Co–Fe pairs at 3.85 Å and none of the Co–Co pairs at 6.35 Å", "energy_meV_per_magnetic_atom": -73}, {"order": "spins opposed in half of the Co–Fe pairs at 3.69 Å, all of the Fe–Fe pairs at 3.75 Å, half of the Co–Fe pairs at 3.85 Å and none of the Co–Co pairs at 6.35 Å", "energy_meV_per_magnetic_atom": -58}, {"order": "Co opposed to Fe (spins opposed in all of the Co–Fe pairs at 3.69 Å, none of the Fe–Fe pairs at 3.75 Å, all of the Co–Fe pairs at 3.85 Å and none of the Co–Co pairs at 6.35 Å)", "energy_meV_per_magnetic_atom": -44}, {"order": "parallel spins", "energy_meV_per_magnetic_atom": 0}]}, "ground_state": {"method": "r²SCAN+U", "program": "dft", "energy_above_hull_meV_per_atom": 76}, "notes_on_the_results": {"notes": ["By their coarse meshes of k-points, the list's energies can be several meV off.", "Spins are opposed in half of the Co–Fe pairs at 3.69 Å and in all of the Co–Co pairs at 3.74 Å. The pairs that F bridges at over 140° are Fe–F–Fe at 3.74 Å (180°), all opposed; and Co–F–Fe at 3.84 Å (180°), all opposed.", "This is the lowest state found from 11 collinear starts. The list's distances and energies, per Co or Fe atom, are from rougher runs with fewer k-points, on the structure relaxed from parallel spins. With the two compared states relaxed and with the full k-points, this state lies 76 meV per Co or Fe atom below parallel spins. The list leaves out further states, from −44 up.", "In its magnetic order, a distortion strains the crystal by up to 1.5% and shifts atoms by up to 0.06 Å, which is averaged out in the structure that is given. Before that averaging, Co has 6 F (2 at 1.92, 2 at 2.15 and 2 at 2.32 Å).", "The electrons with a U may settle in several states, and this is the lowest that a search found in this cell."]}}